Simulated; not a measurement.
{"formula": "Na2Mn2VSe6", "space_group": "C2/m", "property": "band gap", "method": {"name": "HSE06, without phonons or spin–orbit coupling", "program": "dft", "known_error": "In our tests HSE06 and r²SCAN disagreed on which magnets are half-metals, as on Co₂MnSi and Co₂FeSi, and we have no test of one spin's gap against measurement."}, "notes": ["HSE06 exaggerates a metal's splitting of the spins, and can make a half-metal of one that really has no such gap, or no moments.", "The calculation keeps the crystal's symmetry, so it could miss a gap that needs orbitals or charges to order, or atoms to pair.", "The remaining notes are on the crystal's structure and ground state.", "r²SCAN can give a metal moments that are too large, or that the real one lacks, and can choose the wrong order."], "caution": "The crystal's structure or ground state is in some doubt; see the notes after the results.", "structure": {"cell": {"a": 6.461, "b": 11.085, "c": 7.245, "beta": 107.67}, "sites": [["Na", "4g", 0, 0.167, 0], ["Mn", "4h", 0, 0.333, 0.5], ["V", "2c", 0, 0, 0.5], ["Se", "4i", 0.2696, 0, 0.2987], ["Se", "8j", 0.2346, 0.1683, 0.7]], "relaxed_in": "r²SCAN", "starting_structure": "a calculated one from the Alexandria database"}, "values": {"band_gap_eV": 0.0, "gap_of_one_spin_eV": 2.28}, "ground_state": {"method": "r²SCAN", "program": "dft", "energy_above_hull_meV_per_atom": 0, "band_gap_eV": 0.0, "magnetic_order": "ferromagnetic", "kind_of_order_is_decided_in_this_method": false}, "notes_on_the_results": {"notes": ["The valence and conduction bands overlap, by at least 0.10 eV.", "It is a half-metal in HSE06: the minority spin has a gap of 2.28 eV, with the Fermi level about 0.5 eV above the gap's lower edge.", "In r²SCAN it is a half-metal too.", "The remaining notes are on the crystal's structure and ground state.", "The magnetic order is undecided, since the lowest states are too close to rank with confidence.", "The ground state's bands, in r²SCAN, touch or overlap only slightly, and that functional can close a real gap."]}, "run_times": {"this_property": ["HSE06 single point with band energies, 2 runs (11 atoms, 63 k-points, bands at 8 k-points, spin-polarised): 2.1 to 2.3 min each on 16 vCPUs (Intel Xeon).", "PBEsol+U single point, 6 runs (11 atoms, 18 k-points, spin-polarised): 10 to 22 s each on 4 vCPUs (Intel Xeon), summing to 91 s.", "PBEsol+U search for the lowest filling of the orbitals (11 atoms, 18 k-points, spin-polarised, light settings): 29 s on 4 vCPUs (Intel Xeon).", "Together these used 79 vCPU-minutes."]}}